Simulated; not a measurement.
{"formula": "Sc2ZrGa", "space_group": "P4/mmm", "property": "relaxed structure and formation energy", "method": {"name": "r²SCAN", "program": "dft", "known_error": "On alloys and other crystals with few anions or none in our tests, it missed measured formation enthalpies by 0.05 eV per atom and volumes by 1.5% on average. Its competing phases and elements may have used any of our builds. Put on one zero, their energies agreed within 0.13 meV per atom in nine of ten, but about one magnetic run in fifty ended in another state."}, "notes": ["A learned potential took the relaxation's first steps, and DFT finished it. No distortion of lower symmetry was looked for, except any that an order of spins or orbitals brings, so the crystal may be unstable against one.", "The hull is built from a list of measured and predicted phases of these elements, in the same method. Most of those were relaxed by a learned potential and then loosely by DFT, which in a few left the potential's cell as it was.", "In our tests the cohesive energies of 22 transition metals missed by 0.4 eV per atom on average, and a compound carries its elements' errors in proportion.", "The states at the Fermi level are averaged over about 0.1 eV.", "The formation energy is relative to hcp Sc (ferromagnetic in r²SCAN, unlike the real metal; the moments lower that metal by about 40 meV per Sc atom), ω-Zr (lower in r²SCAN than its usual form) and α-Ga.", "Our list of phases has no other structure of this formula, so none was compared.", "r²SCAN can give a metal moments that are too large, or that the real one lacks, and can choose the wrong order."], "caution": "Some of these results are doubtful; see the notes after them.", "structure": {"cell": {"a": 4.351, "c": 4.429}, "sites": [["Sc", "2e", 0, 0.5, 0.5], ["Zr", "1a", 0, 0, 0], ["Ga", "1c", 0.5, 0.5, 0]], "relaxed_in": "r²SCAN", "before_relaxation": {"source": "a calculated one from the Alexandria database", "space_group": "P4/mmm", "cell": {"a": 4.352, "c": 4.372}, "sites": [["Sc", "2e", 0, 0.5, 0.5], ["Zr", "1a", 0, 0, 0], ["Ga", "1c", 0.5, 0.5, 0]]}}, "values": {"formation_energy_eV_per_atom": -0.323, "energy_above_hull_meV_per_atom": 89, "cohesive_energy_eV_per_atom": 4.47, "band_gap_eV": 0.0, "states_at_fermi_level_per_eV_per_atom": 0.78, "unenhanced_sommerfeld_coefficient_mJ_per_K2_per_mol_of_atoms": 1.84, "density_g_per_cm3": 4.97, "volume_Å3_per_atom": 20.96, "magnetic_order": "ferromagnetic", "kind_of_order_is_decided_in_this_method": false, "net_moment_μB_per_formula_unit": 2.13, "dimensions_of_bonding": 3, "is_polar": false, "nearest_neighbours_Å": {"Sc–Sc": 3.08, "Zr–Ga": 3.08}, "neighbours": {"Sc": "4 Sc at 3.08 Å, 4 Zr at 3.10 Å and 4 Ga at 3.10 Å [cuboctahedron]", "Zr": "4 Ga at 3.08 Å and 8 Sc at 3.10 Å [cuboctahedron]", "Ga": "4 Zr at 3.08 Å and 8 Sc at 3.10 Å [cuboctahedron]"}, "lowest_mixture_of_other_formulas": [{"formula": "Sc2Ga", "space_group": "P6_3/mmc", "share_of_atoms": 0.708, "formation_energy_eV_per_atom": -0.543, "structure_is_by_analogy": true}, {"formula": "ScZr8", "space_group": "P6/mmm", "share_of_atoms": 0.25, "formation_energy_eV_per_atom": -0.02, "structure_is_by_analogy": true}, {"formula": "Zr2Ga", "space_group": "I4/mcm", "share_of_atoms": 0.042, "formation_energy_eV_per_atom": -0.53, "structure_is_from": "the Materials Project"}], "energy_above_that_mixture_meV_per_atom": 89}, "notes_on_the_results": {"notes": ["The magnetic order is undecided, since the lowest states are too close to rank with confidence."]}, "run_times": {"relaxation_and_ground_state": ["The learned potential PET-MAD, first guess at the structure, which DFT may not use (4 atoms): 11 s on 4 vCPUs (AMD EPYC).", "r²SCAN single point, 14 runs: from 5 s (4 atoms, 360 k-points, spin-polarised, light settings) to 29 s (8 atoms, 196 k-points, spin-polarised, light settings) on 4 vCPUs, summing to 2.8 min.", "r²SCAN single point, 3 runs (spin-polarised): from 16 s (16 atoms, 108 k-points, light settings) to 2.6 min (16 atoms, 800 k-points) on 16 vCPUs (Intel Xeon), summing to 4.2 min.", "r²SCAN relaxation, 2 runs (4 atoms, 432 k-points, spin-polarised): 10 s (4 steps) and 21 s (5 steps) on 4 vCPUs.", "r²SCAN relaxation, 4 runs (spin-polarised): from 18 s (4 atoms, 2,420 k-points, 4 steps) to 58 s (16 atoms, 108 k-points, 5 steps) on 16 vCPUs (Intel Xeon), summing to 2.1 min.", "r²SCAN single point with band energies (4 atoms, 3,200 k-points, bands at 249 k-points, spin-polarised): 28 s on 16 vCPUs (Intel Xeon).", "Together these used 2.0 vCPU-hours."]}}